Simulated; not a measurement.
{"formula": "C", "space_group": "R-3m", "property": "effective masses", "method": {"name": "r²SCAN+rVV10 without spin–orbit coupling or phonons, as the bare bands' conductivity masses, averaged over each edge's carriers at 300 K", "program": "The DFT code and BoltzTraP2 26.3.1", "known_error": "In our tests against HSE06 with spin–orbit coupling, r²SCAN's mean masses were 8% off for the electrons of 12 semiconductors and 13% off for the holes of nine, which were mostly too light."}, "notes": ["A carrier's mass is the harmonic mean over directions.", "The distance to the next band is the least at one k-point, among the states within 0.1 eV of the edge.", "Coordinates of k are in the reciprocal axes of the conventional cell.", "The remaining notes are on the crystal's structure and ground state.", "The measured crystal that matches it was made under high pressure, and may be only metastable at normal pressure.", "A real form can lie above another if it is made at high pressure or temperature. DFT can also misrank two forms, as r²SCAN puts rutile above anatase, and hcp Co above bcc."], "caution": "The crystal's structure or ground state is in some doubt; see the notes after the results.", "values": {"electron_mass_mₑ": 1.5, "electron_masses_by_direction_mₑ": {"in the ab plane": 1.2, "along c": 4.5}, "electron_density_of_states_mass_mₑ": 4.7, "effective_density_of_conduction_states_at_300_K_per_cm3": 2.6e+20, "conduction_bottom_at": "zone-boundary point k = (0.5, 0, 0.5)", "distance_to_the_next_conduction_band_eV": 0.7, "hole_mass_mₑ": 1.1, "hole_masses_by_direction_mₑ": {"in the ab plane": 1.1, "along c": 1.1}, "hole_density_of_states_mass_mₑ": 1.7, "effective_density_of_valence_states_at_300_K_per_cm3": 5.4e+19, "valence_top_at": "zone-boundary point k = (0, 0, 1.5)", "distance_to_the_next_valence_band_eV": 0.0}, "measured": ["Measured on C (diamond, Fd-3m): electron mass 0.386 m_e (single crystal, conductivity, time-resolved cyclotron resonance).", "Measured on C (bilayer graphene): electron mass 0.035 m_e (in the basal plane, cyclotron effective mass, gated bilayer on oxidised silicon, carrier density 1.5e11 to 5e12 per cm2, Shubnikov-de Haas temperature dependence).", "Measured on C (diamond, Fd-3m): hole mass 0.75 m_e (300 K, density-of-states).", "Measured on C (diamond, Fd-3m): hole mass 0.75 m_e (298 K).", "Measured on C (diamond, Fd-3m): hole mass 1.1 m_e (300 K).", "Measured on C (diamond, Fd-3m): hole mass 1.1 m_e (single crystal, 1e+16 carriers per cm³, 300 K, type IIb, p-type, optical).", "Measured on C (diamond, Fd-3m): hole mass 1.1 m_e (single crystal, effective mass from Hall data, natural p-type, Hall measurements)."], "structure": {"cell": {"a": 9.15, "c": 24.509}, "sites": [["C", "18h", 0.1074, 0.8926, 0.1431], ["C", "18h", 0.1435, 0.8565, 0.0932], ["C", "36i", 0.0018, 0.1563, 0.3727], ["C", "36i", 0.0165, 0.291, 0.5947], ["C", "36i", 0.0328, 0.2389, 0.822], ["C", "36i", 0.0583, 0.4521, 0.8974]], "relaxed_in": "r²SCAN+rVV10", "starting_structure": "a measured one from the Crystallography Open Database"}, "ground_state": {"method": "r²SCAN+rVV10", "program": "dft", "energy_above_hull_meV_per_atom": 436, "magnetic_order": "none"}, "notes_on_the_results": {"notes": ["Two bands meet at the valence top, to within 5 meV.", "The remaining notes are on the crystal's structure and ground state.", "Another structure of this formula, a measured one (COD 1200018) in space group R-3m too but with its atoms arranged differently, lies 436 meV per atom below the crystal.", "At its size, the gap in r²SCAN+rVV10 is typically 20 to 40% too narrow, by our tests, and can be under half the real one."]}, "run_times": {"this_property": ["r²SCAN+rVV10 single point with band energies, 6 runs (60 atoms, 50 k-points): from 6 s (bands at 1 k-point) to 1.7 min (bands at 320 k-points) on 16 vCPUs (AMD EPYC), summing to 4.6 min.", "BoltzTraP2, band interpolation and Boltzmann transport (60 atoms, 4 bands, 354 irreducible k-points): 2 s on 4 vCPUs (Intel Xeon).", "Together these used 73 vCPU-minutes."]}}